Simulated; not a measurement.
{"formula": "Ag2NiCl4", "space_group": "Cmmm", "property": "orbital make-up of the electronic states", "method": {"name": "r²SCAN+U (U = 2.4 eV on Ni), with Löwdin's projections of the states", "program": "our DFT code", "known_error": "In our tests on eleven compounds of Cr to Ni, VASP's U, which acts on other orbitals than our DFT code's, gave the d states 1 to 9 points more of the valence edge, in one made the lowest empty state another band's, and moved the d states' centre up by up to 0.4 eV and the anion's p down by up to 0.6 in the five where those were compared, while another choice of orbitals often changes a share by 10 to 60% of itself."}, "notes": ["Our DFT code projects the states on free atoms' orbitals, made orthogonal by Löwdin's method, and our own script averages over energy, so counts and shares are approximate.", "A shell's centre is the mean energy of the middle 80% of its filled states, over all its element's atoms, and its marks are the means around their 10% and 90% points. Its count includes its share of the bonds, so a formally empty shell has one too.", "Energies are from the valence-band top, and states are counted down to −12 eV, or −17 for Cl 3p. A shell may have gaps between its marks, so its centre is a mean and needn't be a level. Weight in a distant band can pull a mark far out, and the centre too.", "The U lowers the filled states of the shell that it acts on and raises the empty ones, so these figures depend on its size.", "The shares of the highest filled and the lowest empty state are means over any states that are degenerate with them. Those within 0.3 eV can differ, since a flatter band nearby can outweigh that state.", "The rest of the states lies in shells that aren't named, such as most elements' outer s, or in no orbital, as between the atoms. Most metals' empty p shells aren't projected on, so their neighbours' counts and shares take in part of that weight.", "The remaining notes are on the crystal's structure and ground state.", "In our tests on five chlorides and bromides, the gap in r²SCAN with a U was up to 1.5 eV too narrow.", "r²SCAN+U can choose the wrong magnetic order, or give one to a crystal that really has none."], "structure": {"cell": {"a": 8.228, "b": 10.869, "c": 3.599}, "sites": [["Ag", "4e", 0.25, 0.25, 0], ["Ni", "2c", 0.5, 0, 0.5], ["Cl", "4g", 0.2981, 0, 0], ["Cl", "4j", 0, 0.2761, 0.5]], "relaxed_in": "r²SCAN+U (U = 2.4 eV on Ni)", "starting_structure": "a calculated one, made by putting other elements into a structure from the Materials Project or the Crystallography Open Database and relaxing it with the learned potential PET-OMat"}, "values": {"filled_shells": {"Ag 4d": {"electrons_per_atom": 9.9, "centre_eV": -2.31, "lower_mark_eV": -4.0, "upper_mark_eV": -1.1}, "Ni 3d": {"electrons_per_atom": 8.3, "centre_eV": -4.53, "lower_mark_eV": -6.4, "upper_mark_eV": -3.0}, "Cl 3p": {"electrons_per_atom": 5.6, "centre_eV": -3.58, "lower_mark_eV": -5.4, "upper_mark_eV": -1.3}}, "shares_within_0.3_eV_of_the_valence_band_top_percent": {"Ag 4d": 51, "Cl 3p": 48, "the rest": 1}, "shares_within_0.3_eV_of_the_conduction_band_bottom_percent": {"Ni 3d": 82, "Cl 3p": 15, "the rest": 2}, "shares_of_the_highest_filled_state_percent": {"Ag 4d": 51, "Cl 3p": 47, "Ni 3d": 1}, "shares_of_the_lowest_empty_state_percent": {"Ni 3d": 83, "Cl 3p": 13, "the rest": 3}}, "ground_state": {"method": "r²SCAN+U", "program": "our DFT code", "energy_above_hull_meV_per_atom": 22, "magnetic_order": "antiferromagnetic"}, "run_times": {"this_property": ["Our DFT code, r²SCAN+U single point with density of states (14 atoms, 63 k-points, 560-point k-mesh for the density of states, spin-polarised): 27 s on 16 vCPUs (Intel Xeon)."]}}